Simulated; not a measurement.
{"formula": "HfPd6Pt5", "space_group": "Immm", "property": "plasma frequency and Fermi velocity", "method": {"name": "r²SCAN", "program": "The DFT code and BoltzTraP2 26.3.1", "known_error": "In our tests on 28 metals, its plasma frequencies missed the measured ones by 13% in the median and were mostly too high, most of all in the magnets Fe and FeSn, at 1.7 and 2.6 times the measured."}, "caution": "Some of these results are doubtful; see the notes after them.", "values": {"plasma_frequency_eV": null, "rms_fermi_velocity_1e5_m_per_s": null, "resistivity_times_mean_free_path_1e-16_ohm_m2": null}, "structure": {"cell": {"a": 3.929, "b": 7.946, "c": 11.828}, "sites": [["Hf", "2a", 0, 0, 0], ["Pd", "4h", 0, 0.2544, 0.5], ["Pd", "8l", 0, 0.2478, 0.1674], ["Pt", "2d", 0.5, 0, 0.5], ["Pt", "4i", 0, 0, 0.3389], ["Pt", "4j", 0.5, 0, 0.1661]], "relaxed_in": "r²SCAN", "starting_structure": "a calculated one from the Alexandria database"}, "ground_state": {"method": "r²SCAN", "program": "dft", "energy_above_hull_meV_per_atom": 38, "magnetic_order": "none"}, "notes_on_the_results": {"notes": ["The sums over the Fermi surface are at 300 K, without spin–orbit coupling. The plasma frequency is Drude's, unscreened. All electrons are taken to have one mean free path λ, which isn't calculated. Correlations that make electrons heavier are left out. The figures below failed a check, so they are only a guide, and aren't given as values.", "The plasma frequency is 4.12 eV along a, 3.42 along b and 3.11 along c, with a root mean square of 3.57. The root-mean-square velocity is 2.61 × 10⁵ m/s. On their own k-mesh, these sums have 1.11 states per eV and atom at the Fermi level.", "The resistivity times λ is 9.59 × 10⁻¹⁶ Ω m² along a, 13.1 along b and 15.4 along c, with a harmonic mean of 12.2.", "These figures fail our check of the slopes at some points, where the interpolated ones are about 12% too shallow."]}, "run_times": {"this_property": ["r²SCAN single point with band energies, 29 runs (12 atoms, 288 k-points): from 17 s (bands at 76 k-points) to 1.8 min (bands at 485 k-points) on 16 vCPUs, summing to 28 min.", "BoltzTraP2, band interpolation and Boltzmann transport, 4 runs (12 atoms, 9 bands): from 4 s (76 irreducible k-points) to 15 s (1,319 irreducible k-points) on 4 vCPUs (AMD EPYC), summing to 33 s.", "BoltzTraP2, band interpolation and Boltzmann transport, 2 runs (12 atoms, 9 bands): 56 s (3,789 irreducible k-points) and 7.2 min (11,197 irreducible k-points) on 32 vCPUs.", "Together these used 12 vCPU-hours."]}}